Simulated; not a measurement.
{"formula": "LaAgTiO4", "space_group": "P4/nmm", "property": "vacancy", "of": {"defect": "O vacancy", "site": ["O", "2c", 0.25, 0.25, 0.9046], "charge": 0}, "method": {"name": "r²SCAN supercell, relaxed in a fixed cell", "program": "dft", "known_error": "In 25 pure metals the vacancy's energy was 0.3 eV from the measured one on average and up to 1.1 eV off, and O's in twelve oxides 0.8 eV and up to 1.9; no alloy or metallic compound was checked, and of magnetic compounds only two oxides, whose O vacancies were 0.3 and 0.9 eV too high."}, "notes": ["It is in a supercell of 112 atoms that repeats every 10.5 Å.", "In the compound the chemical potential of O is at most its element's, and wherever it is lower, the vacancy costs less by as much.", "Only the neutral defect was calculated, though in a crystal with a gap a charged one may cost less.", "An element's sites are numbered in the order in which the structure lists them.", "The remaining notes are on the crystal's structure and ground state.", "r²SCAN puts Cu's and Ag's filled d levels too high, so such a compound's gap is typically 0.8 to 1.5 eV too narrow, and can close."], "structure": {"origin_choice": 2, "cell": {"a": 3.717, "c": 13.532}, "sites": [["Ag", "2c", 0.25, 0.25, 0.0759], ["La", "2c", 0.25, 0.25, 0.3923], ["Ti", "2c", 0.25, 0.25, 0.7739], ["O", "2c", 0.25, 0.25, 0.5692], ["O", "2c", 0.25, 0.25, 0.9046], ["O", "4f", 0.75, 0.25, 0.2649]], "relaxed_in": "r²SCAN", "starting_structure": "a measured one from the Crystallography Open Database"}, "values": {"formation_energy_with_its_atom_put_in_its_element_eV": 2.03, "the_same_with_no_atom_moved_eV": 4.28, "element_as": "O₂ molecules", "change_of_net_moment_muB": 0.0}, "ground_state": {"method": "r²SCAN", "program": "dft", "energy_above_hull_meV_per_atom": 83, "magnetic_order": "none"}, "notes_on_the_results": {"notes": ["Of the sites that DFT relaxed, the cheapest is O2.", "Relaxing moves the nearest atom, Ti, by 0.56 Å outwards. The distances that shorten by 0.4 Å or more, to under 3.6 Å, are 1 O–Ti from 2.77 to 1.91 Å, 3 Ag–Ag from 3.34 to 2.73 Å, 3 Ag–Ag from 3.72 to 2.77 Å, 2 Ag–Ag from 3.34 to 2.83 Å, 1 Ag–O from 2.64 to 2.08 Å, 3 Ag–Ag from 3.72 to 3.11 Å and 4 more, which may include new bonds. Further out, 4 Ag move by 0.7 to 1.5 Å.", "The crystal's gap in r²SCAN is 1.93 eV, and the vacancy leaves 2.0 electrons in it, about 0.5 eV above the valence band.", "The vacancy is set against the supercell relaxed without it, which lies 0.05 eV above the undistorted crystal. A learned potential (PET-OMat) gave DFT its first guess. It also pushed the atoms around this vacancy to look for other minima, and the lowest that it reached in that way led DFT to the form that counts. Such a search can miss a still lower one. Also relaxed: O2 from its first guess, 0.29 eV higher (its largest move is Ag's 0.71 Å, its shortest new contact is O–Ti at 1.92 Å and its highest filled level lies about 0.4 eV above the valence band). Further sites were relaxed only with that potential, which puts O3 and O1 higher, though it can misrank them."]}, "run_times": {"this_property": ["The learned potential PET-OMat, relaxations of a supercell with a vacancy (111 atoms, 3 defect positions): 2.4 min on 16 vCPUs (AMD EPYC).", "r²SCAN relaxation in a fixed cell, 4 runs (4 k-points): from 42 s (111 atoms, 8 steps) to 99 s (112 atoms, 11 steps) on 16 vCPUs (AMD EPYC), summing to 4.2 min.", "r²SCAN single point, 8 runs: from 34 s (111 atoms, 4 k-points, spin-polarised) to 2.0 min (111 atoms, 18 k-points) on 16 vCPUs (AMD EPYC), summing to 8.1 min.", "r²SCAN single point, 3 runs: from 8 s (14 atoms, 32 k-points) to 73 s (111 atoms, 4 k-points) on 4 vCPUs (AMD EPYC), summing to 93 s.", "Together these used 4.0 vCPU-hours.", "Its runs, timed or not, include those on the perfect crystal, but not any shared ones behind its element's energy."]}}